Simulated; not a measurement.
{"formula": "FeTi2(PO4)3", "space_group": "R-3c", "property": "surface energy and work function", "of": {"face": "(1 0 -1 1)", "termination": "half a plane of PO2, with O at 0.43 Å beneath it as cut"}, "method": {"name": "r²SCAN on a slab", "program": "dft", "known_error": "In our r²SCAN tests on four faces of Fe and Ni, work functions were 0.25 to 1.0 eV too low, and Fe's mean surface energy matched measurement; other magnets' are untested."}, "notes": ["The slab was started in the crystal's magnetic order, and no other was tried at the face.", "The surface stress is rough: in our test on one face of a metal, it went from 0.8 to 1.9 N/m with the mesh and the thickness.", "The moments are sizes, for each element's outermost atoms, however deep those lie. Each is within a sphere whose radius is about 0.4 of its atom's shortest bond, so a change in that bond at the face changes the value by that alone.", "The cut leaves half of one plane on each side, and a face that ends in a whole plane can have very different values.", "The cut breaks 6.4 Ti–O (1.91 to 2.07 Å), 3.2 Fe–O (2.14 Å) and 3.2 P–O (1.52 to 1.54 Å) bonds per nm², for the two new faces together.", "In r²SCAN+U (U = 2.5 eV on Fe and 1.4 eV on Ti) the crystal has a gap of 0.27 eV. Here it's relaxed and cut without the U, which our slabs keep only for closed shells, or for magnets with a clear gap. The slab's d or f electrons may still have settled in other orbitals than the crystal's, which isn't checked directly.", "The slab's atoms weren't shaken in DFT, so any distortion that orders the orbitals at the face may have been missed. In our tests with a U on six faces whose ions have a choice of orbitals, shaking lowered two surface energies, by 12 and 23%.", "The slab is bare and stoichiometric. A learned potential (PET-OMat) chose its cut and starting positions, from which r²SCAN relaxed it. A reconstruction may have been missed, and no other thickness was tried.", "The remaining notes are on the crystal's structure and ground state.", "r²SCAN can choose the wrong magnetic order, or give one to a crystal that really has none."], "caution": "Some of these results are doubtful; see the notes after them.", "values": {"surface_energy_J_per_m2": 1.06, "work_function_eV": 5.8, "tensile_surface_stress_averaged_over_directions_N_per_m": 0.8, "outer_atoms_move_out_from_slab_middle_A": {"O": {"least": -0.84, "greatest": -0.21}, "P": -0.13}, "moment_within_spheres_of_topmost_atoms_μB": {"Ti": {"least": 0, "greatest": 0.59}, "Fe": 3.38}, "their_moment_within_spheres_in_the_crystal_μB": {"Ti": 0.33, "Fe": 3.46}}, "structure": {"cell": {"a": 8.628, "c": 20.443}, "sites": [["Fe", "6b", 0, 0, 0], ["Ti", "12c", 0, 0, 0.1418], ["P", "18e", 0.2924, 0, 0.25], ["O", "36f", 0.0073, 0.1953, 0.3111], ["O", "36f", 0.0194, 0.1863, 0.9243]], "relaxed_in": "r²SCAN", "starting_structure": "a calculated one from the Materials Project", "slab": {"atoms": 144, "thickness_A": 14.0, "surface_cell": {"a": 8.63, "b": 14.56, "gamma": 90.0}}}, "ground_state": {"method": "r²SCAN", "program": "dft", "energy_above_hull_meV_per_atom": 21, "magnetic_order": "ferrimagnetic", "kind_of_order_is_decided_in_this_method": false}, "notes_on_the_results": {"notes": ["Relaxing moves O atoms by up to 2.1 Å, so the values are of a face that has rearranged, and may no longer end as it was cut.", "Another cut of this face gives 1.17 J/m², as the mean of its two sides.", "The remaining notes are on the crystal's structure and ground state.", "The magnetic order is undecided, since the lowest states are too close to rank with confidence.", "A distortion to a lower symmetry strains the crystal by up to 0.5% and shifts atoms by up to 0.03 Å, which is averaged out in the structure that is given.", "Without a U, the gap in r²SCAN of a compound with moments on an open d shell can be several times too narrow."]}, "run_times": {"this_property": ["The learned potential PET-OMat, first guess at the structure, which DFT may not use (72 atoms): 29 s on 4 vCPUs (AMD EPYC).", "The learned potential PET-OMat, screening and relaxations of candidate slabs, 5 runs: from 10 s (at most 96 atoms) to 12 min (at most 198 atoms, 6 faces) on 16 vCPUs, summing to 26 min.", "r²SCAN relaxation in a fixed cell, 3 runs (spin-polarised, cell with vacuum): from 5.6 min (72 atoms, 25 k-points, 7 steps) to 20 min (144 atoms, 15 k-points, 10 steps) on 16 vCPUs (AMD EPYC), summing to 34 min.", "r²SCAN relaxation in a fixed cell, 2 runs (144 atoms, 15 k-points, spin-polarised, cell with vacuum): 22 min (14 steps) and 23 min (8 steps) on 32 vCPUs.", "r²SCAN single point (144 atoms, 35 k-points, spin-polarised, cell with vacuum): 9.0 min on 32 vCPUs (AMD EPYC).", "r²SCAN single point, 7 runs (spin-polarised): from 7.5 min (72 atoms, 294 k-points) to 28 min (144 atoms, 28 k-points, cell with vacuum) on 16 vCPUs (AMD EPYC), summing to 84 min.", "r²SCAN single point with band energies (144 atoms, 35 k-points, bands at 14 k-points, spin-polarised, cell with vacuum): 13 min on 32 vCPUs (AMD EPYC).", "r²SCAN single point with band energies (72 atoms, 49 k-points, bands at 20 k-points, spin-polarised, cell with vacuum): 7.0 min on 16 vCPUs (AMD EPYC).", "Together these used 76 vCPU-hours.", "These runs were for 5 cuts of its faces together."]}}